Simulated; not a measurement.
{"formula": "Cu2CdGeSe4", "space_group": "I-42m", "property": "second-order optical susceptibility", "method": {"name": "r²SCAN perturbation theory to third order, for the electrons at low frequency with the ions held", "program": "The DFT code, with our own scripts for the figures over directions", "known_error": "The error of these figures isn't known, since our tests against measurement counted no such run."}, "notes": ["The response has local fields but no excitons, and keeps r²SCAN's own gap, which is about 0.2 eV on its k-mesh, though a mesh can miss the band edges.", "A direction in square brackets is a lattice vector's.", "The remaining notes are on the crystal's structure and ground state.", "r²SCAN puts Cu's and Ag's filled d levels too high, so such a compound's gap is typically 0.6 to 1.1 eV too narrow, and can close."], "caution": "Some of these results are doubtful; see the notes after them.", "values": {"powder_d_pm_per_V": null, "largest_d_with_pump_and_harmonic_polarised_alike_pm_per_V": null}, "structure": {"cell": {"a": 5.774, "c": 11.083}, "sites": [["Cu", "4d", 0, 0.5, 0.25], ["Cd", "2a", 0, 0, 0], ["Ge", "2b", 0, 0, 0.5], ["Se", "8i", 0.2306, 0.2306, 0.3647]], "relaxed_in": "r²SCAN", "starting_structure": "a calculated one from the Materials Project"}, "ground_state": {"method": "r²SCAN", "program": "dft", "energy_above_hull_meV_per_atom": 3, "magnetic_order": "none"}, "notes_on_the_results": {"notes": ["This run failed a check, so its figures are only in these notes, as calculated, and aren't given as values. In r²SCAN the gap is only 0.16 eV, which is too small for us to rely on a response of third order. In r²SCAN the least direct gap is only 0.16 eV, which is too small for us to rely on a response of third order. The program's own bound on the numerical error of its third-order response, in r²SCAN, stayed over a quarter of the largest entry on the meshes that were tried.", "d = χ⁽²⁾/2 in pm/V, with x, y and z along a, b and c: d₁₄ = −423, and symmetry gives the rest.", "Kurtz and Perry's root mean square over orientations, as for a powder, is 357 pm/V. With the pump and its harmonic polarised alike, d reaches 488 pm/V, along [221].", "The electrons' refractive index at low frequency is 3.403 for light polarised across c and 3.407 along it. Miller's ratio, the powder's d over the cube of the mean susceptibility of 10.6, is 0.301 pm/V.", "The k-points, the basis and the real-space grids leave an error of up to about 100% of the largest entry of χ⁽²⁾. That is the program's own bound, whose part from the k-points was 2 to 25 times the true error in our tests. Where copper's 3d shell is filled, it lies too high in r²SCAN, which tends to make the gap far too narrow, so the electrons' response may be several times too large.", "The remaining notes are on the crystal's structure and ground state.", "Learned potentials relaxed some other structures of this formula and put them higher, and DFT didn't calculate them, so one may still be lower."]}, "run_times": {"this_property": ["r²SCAN DFPT Raman tensors and χ⁽²⁾ with their ground state, 2 runs (8 atoms): 13 min (4×4×4 k-mesh, 8×8×8 k-mesh for the field's response in a reduced basis) and 99 min (6×6×6 k-mesh, 1,200-point k-mesh for the field's response in a reduced basis) on 16 vCPUs."]}}